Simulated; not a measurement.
{"series": "recombinative desorption, as the reaction changes (crystal: InN; face: (0001); cover of the other sites: H; site: two neighbouring top atoms)", "what_changes": "the reaction", "about": "These values are gathered from the members' own records, and the series may have further members that aren't given here. A pair of members is compared in the methods that have both. The methods disagree on it if two put it in opposite orders, each by more than any stated margin, and it's otherwise too close to tell if one is within that margin. Signs are counted likewise. A percentage is null where the mean size is within the margin. Agreement between methods doesn't show that they're right.", "quantities": [{"quantity": "the barrier from the lowest earlier minimum on the surface to the saddle, in eV", "methods_and_checks": ["Plane-wave PAW DFT on slabs in the DFT code, with no zero-point terms. A learned potential proposed the structures, r²SCAN+rVV10 converged them, and any other method is a single point on those. This sort of step missed our check against measurements. Against 6 measured barriers to the desorption of H₂ from Si, Ge and diamond, and of HCl and HBr from Ge, with zero-point terms added and the lowest of our mechanisms for each, r²SCAN+rVV10 was off by 0.33 eV on average (15% of their mean size), and too high in 4. On the same structures the error was 0.34 eV (15%) in HSE06-D3(BJ), 0.43 eV (19%) in rev-vdW-DF2, 0.49 eV (21%) in RPBE. Of 8 differences over 0.3 eV between those cases, r²SCAN+rVV10 had the right sign in 8, and was off by 0.63 eV (39%) on average. Most of the references rest on desorption peaks with an assumed prefactor, and are uncertain by about 15%. The largest misses, on diamond, are each for one mechanism. RPBE has no dispersion term, so can put a state that dispersion binds, as it does a large adsorbed molecule, far too high. The methods' agreement is therefore also counted without it."], "members": [{"member": "CH₃* + H* → CH₄(g), at two neighbouring top atoms (In–CH₃ and In–H), with one top atom in four uncovered", "note": "Its own record lists a doubt.", "r²SCAN+rVV10": 1.79, "HSE06-D3(BJ)": 1.93, "rev-vdW-DF2": 1.64, "RPBE": 1.71}, {"member": "Cl* + H* → HCl(g), at two neighbouring top atoms (In–Cl and In–H), with one top atom in four uncovered", "note": "No path was found."}, {"member": "C₂H₅* + H* → C₂H₆(g), at two neighbouring top atoms (In–C₂H₅ and In–H), with one top atom in four uncovered", "note": "Its own record lists a doubt. One of its states has partly filled levels, and so no true spin state.", "r²SCAN+rVV10": 1.74, "HSE06-D3(BJ)": 1.87, "rev-vdW-DF2": 1.58, "RPBE": 1.63}, {"member": "H* + H* → H₂(g), at two neighbouring top atoms (In–H and In–H), with one top atom in four uncovered", "note": "Its own record lists a doubt. On a finer k-mesh, r²SCAN+rVV10 gives 1.21 eV. One of its states has partly filled levels, and so no true spin state.", "r²SCAN+rVV10": 1.25, "HSE06-D3(BJ)": 1.44, "rev-vdW-DF2": 1.05, "RPBE": 1.12}, {"member": "NH₂* + H* → NH₃(g), at two neighbouring top atoms (In–NH₂ and In–H), with one top atom in four uncovered", "note": "Its own record lists a doubt. One of its states has partly filled levels, and so no true spin state.", "r²SCAN+rVV10": 1.32, "HSE06-D3(BJ)": 1.38, "rev-vdW-DF2": 1.13, "RPBE": 1.1}, {"member": "OH* + H* → H₂O(g), at two neighbouring top atoms (In–OH and In–H), with one top atom in four uncovered", "note": "Its own record lists a doubt. One of its states has partly filled levels, and so no true spin state.", "r²SCAN+rVV10": 1.26, "HSE06-D3(BJ)": 1.3, "rev-vdW-DF2": 1.03, "RPBE": 1.0}, {"member": "SiH₃* + H* → SiH₄(g), at two neighbouring top atoms (In–SiH₃ and In–H), with one top atom in four uncovered", "note": "Its own record lists a doubt. One of its states has partly filled levels, and so no true spin state. The program warned of one of its states in rev-vdW-DF2 and RPBE.", "r²SCAN+rVV10": 1.12, "HSE06-D3(BJ)": 1.3, "rev-vdW-DF2": 1.06, "RPBE": 1.21}], "agreement": {"margin": 0.03, "all methods but RPBE": {"on_each_member's_sign": {"agree": 6, "disagree": 0}, "on_each_pair's_order": {"agree": 11, "disagree": 1, "too_close_to_tell": 3}}, "all methods": {"on_each_member's_sign": {"agree": 6, "disagree": 0}, "on_each_pair's_order": {"agree": 10, "disagree": 4, "too_close_to_tell": 1}}, "HSE06-D3(BJ) against r²SCAN+rVV10": {"on_each_member's_sign": {"agree": 6, "disagree": 0}, "on_each_pair's_order": {"agree": 12, "disagree": 1, "too_close_to_tell": 2}, "mean_difference": 0.123, "mean_absolute_difference_as_percent_of_the_mean_size": 8.7, "mean_absolute_difference_in_changes_between_members_as_percent_of_their_mean_size": 23.0}, "rev-vdW-DF2 against r²SCAN+rVV10": {"on_each_member's_sign": {"agree": 6, "disagree": 0}, "on_each_pair's_order": {"agree": 12, "disagree": 0, "too_close_to_tell": 3}, "mean_difference": -0.165, "mean_absolute_difference_as_percent_of_the_mean_size": 11.7, "mean_absolute_difference_in_changes_between_members_as_percent_of_their_mean_size": 21.1}, "RPBE against r²SCAN+rVV10": {"on_each_member's_sign": {"agree": 6, "disagree": 0}, "on_each_pair's_order": {"agree": 10, "disagree": 3, "too_close_to_tell": 2}, "mean_difference": -0.118, "mean_absolute_difference_as_percent_of_the_mean_size": 10.5, "mean_absolute_difference_in_changes_between_members_as_percent_of_their_mean_size": 44.9}}}, {"quantity": "the largest rise on the whole way from the reactants to the products, any desorption included, in eV", "methods_and_checks": ["Plane-wave PAW DFT on slabs in the DFT code, with no zero-point terms. A learned potential proposed the structures, r²SCAN+rVV10 converged them, and any other method is a single point on those. This sort of step missed our check against measurements. Against 6 measured barriers to the desorption of H₂ from Si, Ge and diamond, and of HCl and HBr from Ge, with zero-point terms added and the lowest of our mechanisms for each, r²SCAN+rVV10 was off by 0.33 eV on average (15% of their mean size), and too high in 4. On the same structures the error was 0.34 eV (15%) in HSE06-D3(BJ), 0.43 eV (19%) in rev-vdW-DF2, 0.49 eV (21%) in RPBE. Of 8 differences over 0.3 eV between those cases, r²SCAN+rVV10 had the right sign in 8, and was off by 0.63 eV (39%) on average. Most of the references rest on desorption peaks with an assumed prefactor, and are uncertain by about 15%. The largest misses, on diamond, are each for one mechanism. RPBE has no dispersion term, so can put a state that dispersion binds, as it does a large adsorbed molecule, far too high. The methods' agreement is therefore also counted without it."], "members": [{"member": "CH₃* + H* → CH₄(g), at two neighbouring top atoms (In–CH₃ and In–H), with one top atom in four uncovered", "note": "Its own record lists a doubt.", "r²SCAN+rVV10": 1.79, "HSE06-D3(BJ)": 1.93, "rev-vdW-DF2": 1.64, "RPBE": 1.71}, {"member": "Cl* + H* → HCl(g), at two neighbouring top atoms (In–Cl and In–H), with one top atom in four uncovered", "note": "No path was found."}, {"member": "C₂H₅* + H* → C₂H₆(g), at two neighbouring top atoms (In–C₂H₅ and In–H), with one top atom in four uncovered", "note": "Its own record lists a doubt. One of its states has partly filled levels, and so no true spin state.", "r²SCAN+rVV10": 1.74, "HSE06-D3(BJ)": 1.87, "rev-vdW-DF2": 1.58, "RPBE": 1.63}, {"member": "H* + H* → H₂(g), at two neighbouring top atoms (In–H and In–H), with one top atom in four uncovered", "note": "Its own record lists a doubt. On a finer k-mesh, r²SCAN+rVV10 gives 1.21 eV. One of its states has partly filled levels, and so no true spin state.", "r²SCAN+rVV10": 1.25, "HSE06-D3(BJ)": 1.44, "rev-vdW-DF2": 1.05, "RPBE": 1.12}, {"member": "NH₂* + H* → NH₃(g), at two neighbouring top atoms (In–NH₂ and In–H), with one top atom in four uncovered", "note": "Its own record lists a doubt. One of its states has partly filled levels, and so no true spin state.", "r²SCAN+rVV10": 1.47, "HSE06-D3(BJ)": 1.44, "rev-vdW-DF2": 1.25, "RPBE": 1.1}, {"member": "OH* + H* → H₂O(g), at two neighbouring top atoms (In–OH and In–H), with one top atom in four uncovered", "note": "Its own record lists a doubt. One of its states has partly filled levels, and so no true spin state.", "r²SCAN+rVV10": 1.45, "HSE06-D3(BJ)": 1.37, "rev-vdW-DF2": 1.03, "RPBE": 1.0}, {"member": "SiH₃* + H* → SiH₄(g), at two neighbouring top atoms (In–SiH₃ and In–H), with one top atom in four uncovered", "note": "Its own record lists a doubt. One of its states has partly filled levels, and so no true spin state.", "r²SCAN+rVV10": 1.15, "HSE06-D3(BJ)": 1.41, "rev-vdW-DF2": 1.06, "RPBE": 1.21}], "agreement": {"margin": 0.03, "all methods but RPBE": {"on_each_member's_sign": {"agree": 6, "disagree": 0}, "on_each_pair's_order": {"agree": 9, "disagree": 2, "too_close_to_tell": 4}}, "all methods": {"on_each_member's_sign": {"agree": 6, "disagree": 0}, "on_each_pair's_order": {"agree": 9, "disagree": 4, "too_close_to_tell": 2}}, "HSE06-D3(BJ) against r²SCAN+rVV10": {"on_each_member's_sign": {"agree": 6, "disagree": 0}, "on_each_pair's_order": {"agree": 9, "disagree": 2, "too_close_to_tell": 4}, "mean_difference": 0.102, "mean_absolute_difference_as_percent_of_the_mean_size": 9.4, "mean_absolute_difference_in_changes_between_members_as_percent_of_their_mean_size": 50.5}, "rev-vdW-DF2 against r²SCAN+rVV10": {"on_each_member's_sign": {"agree": 6, "disagree": 0}, "on_each_pair's_order": {"agree": 11, "disagree": 0, "too_close_to_tell": 4}, "mean_difference": -0.207, "mean_absolute_difference_as_percent_of_the_mean_size": 14.0, "mean_absolute_difference_in_changes_between_members_as_percent_of_their_mean_size": 40.5}, "RPBE against r²SCAN+rVV10": {"on_each_member's_sign": {"agree": 6, "disagree": 0}, "on_each_pair's_order": {"agree": 9, "disagree": 4, "too_close_to_tell": 2}, "mean_difference": -0.18, "mean_absolute_difference_as_percent_of_the_mean_size": 13.6, "mean_absolute_difference_in_changes_between_members_as_percent_of_their_mean_size": 73.3}}}, {"quantity": "the reaction energy, in eV", "methods_and_checks": ["Plane-wave PAW DFT on slabs in the DFT code, with no zero-point terms. A learned potential proposed the structures, r²SCAN+rVV10 converged them, and any other method is a single point on those. This sort of step missed our check against measurements. Against 6 measured barriers to the desorption of H₂ from Si, Ge and diamond, and of HCl and HBr from Ge, with zero-point terms added and the lowest of our mechanisms for each, r²SCAN+rVV10 was off by 0.33 eV on average (15% of their mean size), and too high in 4. On the same structures the error was 0.34 eV (15%) in HSE06-D3(BJ), 0.43 eV (19%) in rev-vdW-DF2, 0.49 eV (21%) in RPBE. Of 8 differences over 0.3 eV between those cases, r²SCAN+rVV10 had the right sign in 8, and was off by 0.63 eV (39%) on average. Most of the references rest on desorption peaks with an assumed prefactor, and are uncertain by about 15%. The largest misses, on diamond, are each for one mechanism. RPBE has no dispersion term, so can put a state that dispersion binds, as it does a large adsorbed molecule, far too high. The methods' agreement is therefore also counted without it."], "members": [{"member": "CH₃* + H* → CH₄(g), at two neighbouring top atoms (In–CH₃ and In–H), with one top atom in four uncovered", "note": "Its own record lists a doubt.", "r²SCAN+rVV10": 0.44, "HSE06-D3(BJ)": 0.6, "rev-vdW-DF2": 0.15, "RPBE": -0.13}, {"member": "Cl* + H* → HCl(g), at two neighbouring top atoms (In–Cl and In–H), with one top atom in four uncovered", "note": "The program warned of one of its states in HSE06-D3(BJ).", "r²SCAN+rVV10": 2.08, "HSE06-D3(BJ)": 2.2, "rev-vdW-DF2": 1.67, "RPBE": 1.42}, {"member": "C₂H₅* + H* → C₂H₆(g), at two neighbouring top atoms (In–C₂H₅ and In–H), with one top atom in four uncovered", "note": "Its own record lists a doubt. One of its states has partly filled levels, and so no true spin state.", "r²SCAN+rVV10": 0.54, "HSE06-D3(BJ)": 0.72, "rev-vdW-DF2": 0.25, "RPBE": -0.31}, {"member": "H* + H* → H₂(g), at two neighbouring top atoms (In–H and In–H), with one top atom in four uncovered", "note": "Its own record lists a doubt. One of its states has partly filled levels, and so no true spin state.", "r²SCAN+rVV10": 0.79, "HSE06-D3(BJ)": 0.94, "rev-vdW-DF2": 0.46, "RPBE": 0.39}, {"member": "NH₂* + H* → NH₃(g), at two neighbouring top atoms (In–NH₂ and In–H), with one top atom in four uncovered", "note": "Its own record lists a doubt. One of its states has partly filled levels, and so no true spin state.", "r²SCAN+rVV10": 1.32, "HSE06-D3(BJ)": 1.35, "rev-vdW-DF2": 0.92, "RPBE": 0.53}, {"member": "OH* + H* → H₂O(g), at two neighbouring top atoms (In–OH and In–H), with one top atom in four uncovered", "note": "Its own record lists a doubt. One of its states has partly filled levels, and so no true spin state.", "r²SCAN+rVV10": 1.45, "HSE06-D3(BJ)": 1.37, "rev-vdW-DF2": 1.0, "RPBE": 0.67}, {"member": "SiH₃* + H* → SiH₄(g), at two neighbouring top atoms (In–SiH₃ and In–H), with one top atom in four uncovered", "note": "Its own record lists a doubt. One of its states has partly filled levels, and so no true spin state.", "r²SCAN+rVV10": 1.15, "HSE06-D3(BJ)": 1.41, "rev-vdW-DF2": 0.83, "RPBE": 0.5}], "agreement": {"margin": 0.03, "all methods but RPBE": {"on_each_member's_sign": {"agree": 7, "disagree": 0}, "on_each_pair's_order": {"agree": 18, "disagree": 2, "too_close_to_tell": 1}}, "all methods": {"on_each_member's_sign": {"agree": 5, "disagree": 2}, "on_each_pair's_order": {"agree": 17, "disagree": 3, "too_close_to_tell": 1}}, "HSE06-D3(BJ) against r²SCAN+rVV10": {"on_each_member's_sign": {"agree": 7, "disagree": 0}, "on_each_pair's_order": {"agree": 18, "disagree": 2, "too_close_to_tell": 1}, "mean_difference": 0.117, "mean_absolute_difference_as_percent_of_the_mean_size": 12.6, "mean_absolute_difference_in_changes_between_members_as_percent_of_their_mean_size": 18.7}, "rev-vdW-DF2 against r²SCAN+rVV10": {"on_each_member's_sign": {"agree": 7, "disagree": 0}, "on_each_pair's_order": {"agree": 21, "disagree": 0}, "mean_difference": -0.356, "mean_absolute_difference_as_percent_of_the_mean_size": 32.0, "mean_absolute_difference_in_changes_between_members_as_percent_of_their_mean_size": 11.0}, "RPBE against r²SCAN+rVV10": {"on_each_member's_sign": {"agree": 5, "disagree": 2}, "on_each_pair's_order": {"agree": 19, "disagree": 1, "too_close_to_tell": 1}, "mean_difference": -0.671, "mean_absolute_difference_as_percent_of_the_mean_size": 60.5, "mean_absolute_difference_in_changes_between_members_as_percent_of_their_mean_size": 26.4}}}]}